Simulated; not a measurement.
{"formula": "Cd2ZnTe3", "space_group": "Cc", "property": "Pockels effect", "method": {"name": "r²SCAN perturbation theory for χ⁽²⁾, the Raman tensors and the Born charges, and r²SCAN+rVV10 finite displacements for the vibrations at Γ, in a clamped cell at 0 K and at low optical frequency", "program": "The DFT code, with our own scripts for combining those by Veithen, Gonze and Ghosez's formula", "known_error": "In our tests on three crystals whose gaps in r²SCAN are under 1.5 eV, CdSe's r was 0.9 times the measured one, GaAs's 1.4 times, and CuCl's had the wrong sign."}, "notes": ["r is in Voigt's notation, with x along a, y along b and z normal to both. Symmetry gives the entries that aren't listed, and all change sign in the inverted crystal.", "Each largest value is over all polarisations of the light and directions of the field. The field's sense, which isn't given, is the one that makes r positive, and its parts' signs follow that.", "A field E changes the refractive index n by −n³rE/2.", "The electrons' and the ions' parts are given for the six largest entries only.", "The values leave out spin–orbit coupling.", "The remaining notes are on the crystal's structure and ground state.", "The gap in r²SCAN+rVV10 is typically 20 to 30% too narrow, by our tests.", "With spin–orbit coupling a gap in r²SCAN+rVV10 is usually too narrow, so it needn't be nearer the real one than the gap without."], "structure": {"cell": {"a": 7.791, "b": 13.542, "c": 7.771, "beta": 109.16}, "sites": [["Cd", "4a", 0, 0.0845, 0], ["Cd", "4a", 0.0022, 0.2542, 0.4994], ["Zn", "4a", 0.0006, 0.4203, 0.9987], ["Te", "4a", 0.1166, 0.4253, 0.3602], ["Te", "4a", 0.1208, 0.2601, 0.8823], ["Te", "4a", 0.1423, 0.0843, 0.3832]], "relaxed_in": "r²SCAN+rVV10", "starting_structure": "a calculated one from the Alexandria database"}, "values": {"largest_r_pm_per_V": 5.66, "largest_n3r_pm_per_V": 120, "largest_n3r_over_the_permittivity_along_the_field_pm_per_V": 11.4, "of_the_largest_r": {"light_polarised": "at θ = 70° from z and φ = 120° from x", "field": "at θ = 70° from z and φ = 120° from x", "electrons_part_pm_per_V": 5.08, "ions_part_pm_per_V": 0.59, "clamped_permittivity_along_the_field": 10.5, "vibrations_that_give_most": [{"frequency_cm-1": 141, "part_pm_per_V": 0.12, "kinetic_energy": "58% on Te and 40% on Cd"}, {"frequency_cm-1": 174, "part_pm_per_V": 0.08, "kinetic_energy": "57% on Zn and 41% on Te"}]}, "of_the_largest_n3r": {"light_polarised": "at θ = 71° from z and φ = 0° from x", "field": "at θ = 71° from z and φ = 0° from x", "refractive_index": 2.769, "r_pm_per_V": 5.65, "electrons_part_pm_per_V": 5.06, "ions_part_pm_per_V": 0.59, "vibrations_that_give_most": [{"frequency_cm-1": 119, "part_pm_per_V": 0.18, "kinetic_energy": "58% on Te, 29% on Cd and 13% on Zn"}, {"frequency_cm-1": 170, "part_pm_per_V": 0.09, "kinetic_energy": "64% on Zn and 36% on Te"}]}, "r_pm_per_V": {"r33": -5.63, "r11": 4.03, "r21": -3.99, "r62": -3.98, "r23": 2.86, "r42": 2.84, "r13": 2.82, "r51": 2.81, "r53": -0.07, "r31": -0.03}, "electrons_parts_pm_per_V": {"r33": -5.02, "r11": 3.62, "r21": -3.56, "r62": -3.58, "r23": 2.53, "r42": 2.57}, "ions_parts_pm_per_V": {"r33": -0.61, "r11": 0.41, "r21": -0.43, "r62": -0.4, "r23": 0.32, "r42": 0.27}, "refractive_indices_for_light_polarised": {"at θ = 28° from z and φ = 180° from x": 2.756, "at θ = 62° from z and φ = 0° from x": 2.769, "along b": 2.77}}, "ground_state": {"method": "r²SCAN+rVV10", "program": "dft", "energy_above_hull_meV_per_atom": 4, "magnetic_order": "none"}, "notes_on_the_results": {"notes": ["The electrons' response keeps r²SCAN's own gap, which is about 1.4 eV on its k-mesh, though a mesh can miss the band edges. The cell is clamped, as above its acoustic resonances, so the part that a piezoelectric strain adds is left out.", "The ratio of n³r to the clamped permittivity along the field is largest for about the same light and field as n³r. That permittivity is 10.5."]}, "run_times": {"this_property": ["r²SCAN DFPT Raman tensors and χ⁽²⁾ with their ground state (12 atoms, 3×3×3 k-mesh, 7×7×7 k-mesh for the density and further k-points of its own for the field's response): 31 min on 16 vCPUs (AMD EPYC).", "r²SCAN+rVV10 finite-difference Γ-point phonons with their ground state (12 atoms, 4×4×4 k-mesh): 4.7 min on 16 vCPUs (AMD EPYC).", "r²SCAN DFPT permittivity and Born charges with their ground state (12 atoms, 4×4×4 k-mesh, 6×6×6 k-mesh for the density and further k-points of its own for the field's response): 3.1 min on 16 vCPUs (AMD EPYC).", "Together these used 10 vCPU-hours."]}}